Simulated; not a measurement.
{"subject": "cubic BN with Mg on 6.25% of the B sites (5.3×10²¹ cm⁻³)", "series": ["Dopants on 6.25% of the B sites of cubic BN (5.3×10²¹ cm⁻³)", "Mg on B in cubic BN"], "host": {"name": "cubic BN", "space_group": "F-43m", "conventional_vectors_ang": {"a": [3.61, 0.0, 0.0], "b": [0.0, 3.61, 0.0], "c": [0.0, 0.0, 3.61]}, "about": "Its lattice was relaxed beforehand in our DFT code, with r²SCAN.", "conduction_edge_at": "X", "valence_edge_at": "Γ"}, "cell": {"about": "One neutral dopant in a periodic cell with the undoped lattice, so the dopants form an ordered array, all of them substitutional, with no pairs, clusters or compensating defects. It doesn't show whether so much can be dissolved, or how much of it would be active in a real sample. In particular, one neutral dopant can't form a negative DX centre by taking another's electron.", "formula": "B15N16Mg", "nearest_dopants_apart_ang": 6.3, "vectors_ang": [[-3.61, 3.61, 3.61], [3.61, -3.61, 3.61], [3.61, 3.61, -3.61]]}, "structure": {"method": "r²SCAN in VASP 6.6.1 (our patched build), on a k-mesh of 4×4×4, shifted off Γ, with our own optimiser. PBEsol first relaxed 6 starts with no symmetry in a cell of 64 atoms: the dopant on its site, with its neighbours moved out or in, with a bond broken in either of two ways, and shaken. r²SCAN then relaxed the lowest few there, each with the symmetry that it nearly had, and the best once more with no symmetry and a bond stretched. The lowest, and up to three others that might be lower at this concentration, were then relaxed in this cell. A form with less symmetry is taken only if it's lower by about 0.03 eV. In r²SCAN, a dopant whose valence differs from the replaced atom's began with a moment, and unless one is given lost it, or was lower without it. A hybrid's own relaxation, which wasn't run, might trap a carrier that this leaves free.", "site": "B site, beside 4 N", "point_group": "-43m", "keeps_the_site's_symmetry": true, "dopant's_move_ang": 0.0, "bonds_ang": ["N 1.823", "N 1.823", "N 1.823", "N 1.823"], "the_replaced_atom's_bonds_ang": ["N 1.563", "N 1.563", "N 1.563", "N 1.563"], "atoms_near_the_dopant_ang": ["Mg 0.000 0.000 0.000", "N 1.053 -1.053 -1.053", "N -1.053 -1.053 1.053", "N -1.053 1.053 -1.053", "N 1.053 1.053 1.053", "B -0.032 -1.826 1.826", "B -0.032 1.826 -1.826", "B -1.826 -0.032 1.826", "B 1.826 1.826 0.032", "B 1.826 0.032 1.826", "B -1.826 1.826 -0.032", "B 0.032 1.826 1.826", "B 0.032 -1.826 -1.826", "B 1.826 -0.032 -1.826", "B 1.826 -1.826 -0.032", "B -1.826 0.032 -1.826", "B -1.826 -1.826 0.032", "N 0.876 -2.703 0.876", "N -2.703 -0.876 -0.876", "N 0.876 0.876 -2.703", "N 2.703 0.876 -0.876", "N 2.704 -0.876 0.876", "N 0.876 2.704 -0.876", "N 0.876 -0.876 2.703", "N -2.703 0.876 0.876", "N -0.876 2.704 0.876", "N -0.876 0.876 2.704", "N -0.876 -0.876 -2.703", "N -0.876 -2.703 -0.876"]}, "lattice_strain": {"method": "r²SCAN in VASP 6.6.1 (our patched build): the doped cell's stress, less the undoped cell's and corrected for the plane waves' cutoff and the forces left on its atoms, over the host's stiffness. This is the strain that would free the cell, to first order, averaged over the dopant's orientations. It includes the free carriers' own effect. The bands below are at the undoped lattice, and the gap's further change is the undoped host's under this strain, in r²SCAN.", "known_error": "Against measured lattices, for 17 dopants in Si, Ge, diamond, GaAs, GaSb and two oxides, the median error in the strain over the dopants' density was 0.25 Å³, or 9%, with every sign right, which passed our check. In those oxides, Nb's in SrTiO₃ was 1% too large, and Sn's in In₂O₃ 37% too small. It has no layered host.", "mean_linear_strain_percent": 1.782, "linear_strain_over_the_dopants'_density_ang3": 3.35, "gap's_further_change_eV": -0.07}, "bands": {"method": "Each method is a self-consistent run in VASP 6.6.1 (our patched build) on the structure above, with a Gaussian smearing of 0.08 eV and no spin–orbit coupling. Our own script unfolds its orbitals by projecting them on the host's Bloch states. A doped cell's band edge is where most of the weight of the host's edge state has gone, so the dopant's own states may lie in the gap beyond it. Where the dopant splits degenerate states, an edge or valley is the mean of those that fold onto one k-point of the cell. Changes are from the same cell with no dopant, and an edge's own shift is against the mean potential at the cores of the host's atoms beyond the dopant's neighbours. A share on an atom is that of the weight within all the atoms' spheres. Carriers count as free where over half of their orbital (or 35%, if that gives a whole number of them) lies on the host's few states nearest the edge, or nearly all on its nearest dozen, and the edge itself holds some. Two filled orbitals that share one such state evenly count as one. The plane waves reach 430 eV, with the PAW files B_GW, Mg_GW and N_GW. The undoped host's Fermi surface for that many carriers comes from fine k-meshes of its primitive cell, in the same method, at 0 K, and gives the rigid bands' values. The unfolded band's shift and slope at 4 pairs of k-points then give the values with the dopant, and those with the same carriers in a uniform background in its place. Those points lie away from the array's Bragg planes, on HSE06's surface for the nearest of 0.5, 1, 2 or 3 carriers in the cell. An ordered array also slows an orbital just by mixing in the host's states that it folds nearby, as a random alloy wouldn't. So the slope is divided by that which the same mixture of up to 14 of the nearest would have in the rigid bands. The Fermi level and the edges keep the array's repulsion between those states, except among nearly level ones, whose mean is taken. The optical mass is ne²/ε₀ωp², with ωp unscreened, so a measured plasma edge lies lower by about √ε∞. It has no enhancement by phonons. None of these functionals has the carriers' dynamical screening, which narrows a real doped crystal's gap, and only the hybrid has part of their exchange. The array folds host states near the valence edge onto each other, and the dopant's self-consistent potential mixes them. The scattering potential is the root-mean-square matrix element between those that first become nearly level, about 0.47 eV from the edge and 1.23 Å⁻¹ apart, times the cell's volume. Where a second band is nearly level at the same wavevector, the mean includes the element with it too, which may be zero by symmetry. In the Born approximation the rate of scattering between them goes as its square. It isn't a mobility, and says nothing of scattering between other states. It's left out where the dopant mixes them strongly with further levels.", "known_error": "The masses missed our check against measured plasma energies: for 10 pairs of host and dopant, HSE06's median error was 32%, and the meta-GGAs' 19 to 34%. In HSE06, Mo in In₂O₃ got no mass, and counts as a miss. P in Ge was within 1%, Sn in In₂O₃ about 10% too light, C in GaAs 45% too heavy, and Nb in SrTiO₃ 65% too light. Two labs' masses for Al in ZnO themselves differ by a factor of 1.8. The rise of the absorption edge, or of the Fermi level over the valence edge, missed our check: for 10 donors in oxides and GaN, HSE06's was always above the measured one, by a median of 0.24 eV, or 82%, and the meta-GGAs' by 0.23 to 0.29 eV. It had the right order in 39 of the 41 pairs of one lab's samples that differ by over 0.05 eV. The gap's narrowing by carriers missed our check: for Si in β-Ga₂O₃ and Zn in GaAs, HSE06 gave only about 12% of that inferred from measurements, and the meta-GGAs about 5%. In our tests on F in ZnO and Al in Si, a cutoff of 620 eV with finer grids moved the meta-GGAs' change of gap, Fermi level and mass by at most 1%. For Al in 54 atoms of Si, a finer k-mesh moved HSE06's by 3%, 1% and under 1%. The array's shape matters. For 147 dopants in two shapes of cell, scaled to one concentration, r²SCAN's change of gap differed by a median of 0.012 eV (28% of it), and for one in ten by over 0.04 eV, or more than its own size. Between two shapes of cell, for 120 donors and acceptors in r²SCAN, the dopant's effect on the Fermi level differed by a median of 0.006 eV (2% of its depth), and for one in ten by over 0.04 eV (9%). Its effect on the mass differed by under 4% of the mass for nine in ten.", "HSE06, a screened hybrid": {"k_mesh": "3×3×3, through Γ", "spin": "It was started with a moment, and lost it.", "outcome": "Each dopant gives 1 free hole to the host's valence band, or 5.3×10²¹ cm⁻³.", "undoped_gap_eV": 5.787, "gap_change_eV": -0.412, "conduction_edge": {"shift_eV": 0.065, "weight_kept_percent": 95, "on_the_dopant_percent": 4.9}, "valence_edge": {"shift_eV": 0.477, "weight_kept_percent": 74, "on_the_dopant_percent": 2.9, "split_between": [{"shift_eV": -1.044, "weight_percent": 20}, {"shift_eV": 0.497, "weight_percent": 74}]}, "free_holes": {"with_the_dopant": {"fermi_level_below_the_valence_edge_eV": 0.366, "fermi_level_below_the_conduction_edge_eV": 5.741, "optical_mass_in_electron_masses": 0.993, "unscreened_plasma_energy_eV": 2.72}, "undoped_in_a_uniform_background": {"gap_change_eV": -0.043, "fermi_level_below_the_valence_edge_eV": 0.564, "optical_mass_in_electron_masses": 0.711, "unscreened_plasma_energy_eV": 3.21}, "undoped_with_rigid_bands": {"fermi_level_below_the_valence_edge_eV": 0.521, "optical_mass_in_electron_masses": 0.736, "unscreened_plasma_energy_eV": 3.16, "states_at_the_fermi_level_per_eV_cm3": 1.6e+22}}, "band_at_the_fermi_surface": {"slope_over_the_undoped_band's": 0.74, "at_each_pair_of_k_points": [0.77, 0.73, 0.73], "with_only_the_seven_nearest_put_down_to_the_array": 0.68, "with_the_array's_own_slowing": 0.61, "weight_kept_percent": 51, "on_the_dopant_percent": 4.0, "mostly_in_its_shell": "p", "on_the_replaced_atom_when_undoped_percent": 1.1}, "scattering_potential_for_holes_eV_ang3": 71.0, "notes": ["At some of the sampled k-points the unfolded band isn't well defined, and the values rest on the others.", "The dopant's effect on the Fermi level's depth is uncertain. Against the uniform background it's -0.20 eV by the sampled k-points, but -0.07 eV by the two cells' own k-meshes, of a depth of 0.37 eV.", "The mass with the dopant is rough, and may change much with the cell, since the band keeps only 50% of its weight at the sampled k-points."]}, "r²SCAN, a meta-GGA": {"k_mesh": "6×6×6, shifted off Γ", "spin": "It was started with a moment, and lost it.", "outcome": "Each dopant gives 1 free hole to the host's valence band, or 5.3×10²¹ cm⁻³.", "undoped_gap_eV": 4.99, "gap_change_eV": -0.271, "conduction_edge": {"shift_eV": 0.062, "weight_kept_percent": 95, "on_the_dopant_percent": 4.6}, "valence_edge": {"shift_eV": 0.334, "weight_kept_percent": 74, "on_the_dopant_percent": 2.8, "split_between": [{"shift_eV": -0.999, "weight_percent": 20}, {"shift_eV": 0.334, "weight_percent": 74}]}, "free_holes": {"undoped_in_a_uniform_background": {"gap_change_eV": 0.106, "fermi_level_below_the_valence_edge_eV": 0.501, "optical_mass_in_electron_masses": 0.762, "unscreened_plasma_energy_eV": 3.1}, "undoped_with_rigid_bands": {"fermi_level_below_the_valence_edge_eV": 0.505, "optical_mass_in_electron_masses": 0.755, "unscreened_plasma_energy_eV": 3.12, "states_at_the_fermi_level_per_eV_cm3": 1.6e+22}, "rigid_bands'_change_with_spin_orbit_coupling": {"fermi_level's_depth_eV": 0.007, "optical_mass_percent": 0}}, "scattering_potential_for_holes_eV_ang3": 62.0, "notes": ["We couldn't follow the unfolded band at the sampled k-points, where the dopant mixes strongly with it or another band crosses it, so it's given no Fermi level or mass."]}, "TASK, a meta-GGA made for band gaps": {"k_mesh": "6×6×6, shifted off Γ", "spin": "It was started with a moment, and lost it.", "outcome": "Each dopant gives 1 free hole to the host's valence band, or 5.3×10²¹ cm⁻³.", "undoped_gap_eV": 5.445, "gap_change_eV": -0.218, "conduction_edge": {"shift_eV": 0.111, "weight_kept_percent": 95, "on_the_dopant_percent": 3.9}, "valence_edge": {"shift_eV": 0.329, "weight_kept_percent": 76, "on_the_dopant_percent": 2.5, "split_between": [{"shift_eV": -1.037, "weight_percent": 18}, {"shift_eV": 0.329, "weight_percent": 76}]}, "free_holes": {"undoped_in_a_uniform_background": {"gap_change_eV": 0.115, "fermi_level_below_the_valence_edge_eV": 0.516, "optical_mass_in_electron_masses": 0.727, "unscreened_plasma_energy_eV": 3.18}, "undoped_with_rigid_bands": {"fermi_level_below_the_valence_edge_eV": 0.521, "optical_mass_in_electron_masses": 0.72, "unscreened_plasma_energy_eV": 3.19, "states_at_the_fermi_level_per_eV_cm3": 1.6e+22}}, "scattering_potential_for_holes_eV_ang3": 59.0, "notes": ["We couldn't follow the unfolded band at the sampled k-points, where the dopant mixes strongly with it or another band crosses it, so it's given no Fermi level or mass."]}, "LAK, a meta-GGA made for gaps and bonding": {"k_mesh": "6×6×6, shifted off Γ", "spin": "It was started with a moment, and lost it.", "outcome": "Each dopant gives 1 free hole to the host's valence band, or 5.3×10²¹ cm⁻³.", "undoped_gap_eV": 5.528, "gap_change_eV": -0.308, "conduction_edge": {"shift_eV": 0.044, "weight_kept_percent": 95, "on_the_dopant_percent": 4.6}, "valence_edge": {"shift_eV": 0.351, "weight_kept_percent": 74, "on_the_dopant_percent": 2.8, "split_between": [{"shift_eV": -1.017, "weight_percent": 20}, {"shift_eV": 0.351, "weight_percent": 74}]}, "free_holes": {"undoped_in_a_uniform_background": {"gap_change_eV": 0.107, "fermi_level_below_the_valence_edge_eV": 0.511, "optical_mass_in_electron_masses": 0.755, "unscreened_plasma_energy_eV": 3.12}, "undoped_with_rigid_bands": {"fermi_level_below_the_valence_edge_eV": 0.515, "optical_mass_in_electron_masses": 0.749, "unscreened_plasma_energy_eV": 3.13, "states_at_the_fermi_level_per_eV_cm3": 1.6e+22}}, "scattering_potential_for_holes_eV_ang3": 63.0, "notes": ["We couldn't follow the unfolded band at the sampled k-points, where the dopant mixes strongly with it or another band crosses it, so it's given no Fermi level or mass."]}, "agreement": "The methods agree on the number of free carriers. At the undoped lattice the gap narrows in HSE06, r²SCAN, TASK and LAK."}, "run_times": ["PBEsol relaxation of a doped cell in VASP, 6 runs (64 atoms): 123 to 264 s each on 8 vCPUs (AMD EPYC, Intel Xeon).", "r²SCAN relaxation of a doped cell in VASP, 2 runs (32 to 64 atoms): 181 to 323 s each on 8 vCPUs (AMD EPYC).", "r²SCAN relaxation of a doped cell in VASP (64 atoms): 850 s on 32 vCPUs (AMD EPYC).", "r²SCAN stress of the doped cell in VASP (32 atoms): 466 s on 8 vCPUs (AMD EPYC).", "r²SCAN stress of the undoped cell in VASP (32 atoms): 219 s on 8 vCPUs (AMD EPYC).", "r²SCAN bands of the doped cell in VASP (32 atoms): 291 s on 8 vCPUs (AMD EPYC).", "r²SCAN bands of the undoped cell in VASP (32 atoms): 164 s on 8 vCPUs (Intel Xeon).", "r²SCAN bands of the undoped cell with carriers in a uniform background in VASP (32 atoms): 155 s on 8 vCPUs (Intel Xeon).", "TASK bands of the doped cell in VASP (32 atoms): 384 s on 8 vCPUs (AMD EPYC).", "TASK bands of the undoped cell in VASP (32 atoms): 114 s on 8 vCPUs (Intel Xeon).", "TASK bands of the undoped cell with carriers in a uniform background in VASP (32 atoms): 86 s on 8 vCPUs (AMD EPYC).", "LAK bands of the doped cell in VASP (32 atoms): 252 s on 8 vCPUs (AMD EPYC).", "LAK bands of the undoped cell in VASP (32 atoms): 155 s on 8 vCPUs (AMD EPYC).", "LAK bands of the undoped cell with carriers in a uniform background in VASP (32 atoms): 156 s on 8 vCPUs (AMD EPYC).", "HSE06 bands of the doped cell in VASP (32 atoms): 875 s on 32 vCPUs (AMD EPYC).", "HSE06 bands of the undoped cell in VASP (32 atoms): 509 s on 16 vCPUs (AMD EPYC).", "HSE06 bands of the undoped cell with carriers in a uniform background in VASP (32 atoms): 337 s on 16 vCPUs (Intel Xeon)."]}